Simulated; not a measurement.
{"formula": "AgCuAl2S4", "space_group": "I-42m", "property": "band gap", "method": {"name": "HSE06, without phonons or spin–orbit coupling, but for the values that name the coupling", "program": "dft", "known_error": "In our tests on 80 compounds of Cu or Ag, HSE06 missed the measured gap by 0.35 eV on average, and was usually too narrow."}, "values": {"band_gap_eV": 2.58, "gap_type": "direct", "valence_top_at": "Γ", "conduction_bottom_at": "Γ", "least_direct_gap_eV": 2.58, "band_gap_with_spin_orbit_eV": 2.56}, "structure": {"cell": {"a": 5.306, "c": 11.192}, "sites": [["Ag", "2a", 0, 0, 0], ["Cu", "2b", 0, 0, 0.5], ["Al", "4d", 0, 0.5, 0.25], ["S", "8i", 0.233, 0.233, 0.3651]], "relaxed_in": "r²SCAN", "starting_structure": "a calculated one from the Alexandria database"}, "ground_state": {"method": "r²SCAN", "program": "dft", "energy_above_hull_meV_per_atom": 39, "band_gap_eV": 1.82, "magnetic_order": "none"}, "notes_on_the_results": {"notes": ["The gap with spin–orbit coupling is HSE06's, less the 0.02 eV that the coupling takes from the gap in r²SCAN on this structure."]}, "run_times": {"this_property": ["HSE06 single point with band energies (8 atoms, 75 k-points, bands at 2 k-points): 26 s on 16 vCPUs (AMD EPYC).", "r²SCAN+SOC single point with band energies (8 atoms, 75 k-points, with a search for the band edges): 29 s on 16 vCPUs (Intel Xeon).", "Together these used 15 vCPU-minutes.", "Of these, the runs added for a study of the band edges with spin–orbit coupling used 7.7 vCPU-minutes."]}}